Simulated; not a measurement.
{"material": "Rh(111) on Ti-ended Ti₅Si₃(10−11) (Mn₅Si₃ structure)", "family": "metal films on ceramics with which they would react", "design": {"metal": "Rh(111)", "substrate": "Ti5Si3(10-11):Ti"}, "interface": "Rh(111) on Ti-ended Ti₅Si₃(10−11) (Mn₅Si₃ structure)", "metal_structure": "fcc", "model": "A clean film on a clean face, at 0 K. It is strained to a common cell with at least six of its atoms to a layer, and never to a smaller one or a multiple of that, even where the two lattices match, so it usually meets the face at many different sites. The work of adhesion is the work to part them, or twice the metal's surface energy if that is less. The contact angle follows from it by the Young–Dupré equation.", "method": "r²SCAN+rVV10 with PAW at 450 eV, in the DFT code. The learned potential PET-MAD searched for the face's reconstruction and the film's placing, and DFT relaxed the lowest that it found, with the ceramic's lower half held and the film's outer layers rigid. There is no dipole correction. Each material's crystal and surface energy, and an insulator's band edges, were calculated once beforehand, and aren't among this design's timed runs.", "check_against_measurements": {"summary": "This method failed its check. On 45 pairs that would react, changes in the work of adhesion were 1.3 J/m² from those of liquid drops, mostly read at second hand, where 0.45 was allowed and predicting none gives 0.94. Under half of the large changes had the right sign. The drops' works were divided by 0.78, for temperature. A real drop lies on the products of its reaction, while this film lies on the unreacted crystal. The angle was not scored, and the height and any barrier are unchecked.", "properties": {}}, "warnings": ["This face's ending names its highest atoms, or an ionic crystal's highest cation, which needn't make up its whole outer plane."], "caution": "Some of these results are doubtful; see the notes after them.", "work_of_adhesion_J_per_m2": 5.34, "work_to_part_J_per_m2": 5.4, "work_to_part_before_sides_relax_J_per_m2": 7.14, "work_to_part_by_PET_MAD_J_per_m2": 4.94, "given_back_as_sides_relax_J_per_m2": {"film": 1.47, "ceramic": 0.27}, "contact_angle_degrees": 0, "metal_surface_energy_J_per_m2": 2.67, "ceramic_surface_energy_mean_of_both_faces_J_per_m2": 2.6, "first_layer_above_highest_ceramic_atom_angstrom": 1.35, "first_layer_to_nearest_ceramic_atom": {"Rh–Ti": {"least_angstrom": 2.29, "mean_angstrom": 2.56, "film_atoms": 21, "film_atoms_near_the_least": 17, "near_means_within_angstrom": 0.35}, "Rh–Si": {"least_angstrom": 2.35, "mean_angstrom": 3.0, "film_atoms": 21, "film_atoms_near_the_least": 11, "near_means_within_angstrom": 0.35}}, "in_the_top_angstrom_of_a_cell_of_the_bare_face": "5 Ti and 2 Si", "area_angstrom2": 122.1, "film_principal_strains": [0.0034, -0.0678], "angle_as_laid_between_film_shortest_in_plane_bond_and_face_shortest_repeat_degrees": 8.4, "k_mesh": [3, 2, 1], "crystals": ["Ti₅Si₃ is indexed in P63/mcm, with a = 7.432 Å, c = 5.100 Å, as DFT relaxed it. It started from the Crystallography Open Database's entry 1541130, which PET-MAD relaxed first."], "structure_relaxed_by_PET_MAD": {"cell_angstrom": [[5.95, 6.771, 0.0], [-12.077, 6.771, 0.0], [0.0, 0.0, 30.789]], "elements": ["Ti", "Ti", "Ti", "Ti", "Si", "Si", "Ti", "Ti", "Ti", "Ti", "Si", "Si", "Ti", "Ti", "Si", "Si", "Ti", "Ti", "Ti", "Ti", "Si", "Si", "Ti", "Ti", "Ti", "Ti", "Si", "Si", "Ti", "Ti", "Si", "Si", "Ti", "Ti", "Ti", "Ti", "Si", "Si", "Ti", "Ti", "Ti", "Ti", "Si", "Si", "Ti", "Ti", "Si", "Si", "Ti", "Ti", "Ti", "Ti", "Si", "Si", "Ti", "Ti", "Ti", "Ti", "Si", "Si", "Ti", "Ti", "Si", "Si", "Ti", "Ti", "Ti", "Ti", "Si", "Si", "Ti", "Ti", "Ti", "Ti", "Si", "Si", "Ti", "Ti", "Si", "Si", "Ti", "Ti", "Ti", "Ti", "Si", "Si", "Ti", "Ti", "Ti", "Ti", "Si", "Si", "Ti", "Ti", "Si", "Si", "Rh", "Rh", "Rh", "Rh", "Rh", "Rh", "Rh", "Rh", "Rh", "Rh", "Rh", "Rh", "Rh", "Rh", "Rh", "Rh", "Rh", "Rh", "Rh", "Rh", "Rh", "Rh", "Rh", "Rh", "Rh", "Rh", "Rh", "Rh", "Rh", "Rh", "Rh", "Rh", "Rh", "Rh", "Rh", "Rh", "Rh", "Rh", "Rh", "Rh", "Rh", "Rh", "Rh", "Rh", "Rh", "Rh", "Rh", "Rh", "Rh", "Rh", "Rh", "Rh", "Rh", "Rh", "Rh", "Rh", "Rh", "Rh", "Rh", "Rh", "Rh", "Rh", "Rh", "Rh", "Rh", "Rh", "Rh", "Rh", "Rh", "Rh", "Rh", "Rh", "Rh", "Rh", "Rh", "Rh", "Rh", "Rh", "Rh", "Rh", "Rh", "Rh", "Rh", "Rh"], "positions_angstrom": [[-6.507, 4.041, 16.743], [2.336, 4.306, 16.722], [-2.058, 4.114, 16.856], [-5.016, 10.842, 16.605], [-6.977, 6.518, 16.318], [2.374, 6.903, 16.672], [-4.318, 6.303, 16.446], [4.827, 6.125, 16.361], [-2.827, 8.878, 15.988], [0.214, 2.231, 15.84], [-10.745, 6.56, 15.826], [-1.764, 6.501, 15.799], [0.274, 8.207, 15.613], [-8.802, 8.328, 15.999], [-4.328, 3.776, 15.303], [-7.442, 10.495, 15.395], [-8.77, 5.212, 14.821], [0.213, 5.209, 14.702], [-2.678, 1.85, 14.844], [-5.805, 8.523, 14.832], [-1.233, 10.04, 14.264], [1.913, 3.326, 14.269], [-5.768, 5.547, 14.196], [3.227, 5.647, 14.236], [-2.698, 4.886, 13.809], [-5.785, 11.666, 13.862], [-0.733, 0.53, 13.865], [-3.812, 7.276, 13.912], [-1.237, 7.572, 13.49], [-10.216, 7.617, 13.547], [1.336, 7.202, 13.395], [-7.684, 7.178, 13.478], [-3.555, 9.62, 12.875], [-0.45, 2.851, 12.825], [-4.944, 2.875, 12.853], [-7.981, 9.637, 12.869], [-3.858, 12.104, 12.27], [-0.794, 5.323, 12.217], [-7.224, 4.909, 12.182], [1.82, 4.916, 12.17], [3.298, 7.621, 11.839], [-5.744, 7.613, 11.85], [-4.636, 5.194, 11.842], [4.398, 5.202, 11.872], [-2.725, 6.946, 11.515], [-11.714, 6.952, 11.512], [-1.332, 9.168, 11.422], [1.76, 2.398, 11.431], [-2.664, 3.892, 10.842], [-5.728, 10.663, 10.842], [0.312, 7.279, 10.842], [-8.702, 7.279, 10.842], [-1.046, 1.991, 10.234], [-4.109, 8.762, 10.234], [-2.729, 11.002, 10.189], [0.335, 4.232, 10.189], [-5.611, 3.558, 9.853], [-8.675, 10.329, 9.853], [-6.757, 5.976, 9.799], [2.257, 5.976, 9.799], [-4.151, 6.239, 9.484], [4.862, 6.239, 9.484], [-4.619, 12.629, 9.426], [-1.555, 5.858, 9.426], [2.596, 8.317, 8.8], [-6.418, 8.317, 8.8], [-1.872, 8.34, 8.846], [1.192, 1.57, 8.846], [-3.726, 3.977, 8.15], [-6.789, 10.748, 8.15], [-4.187, 10.36, 8.166], [-1.124, 3.589, 8.166], [-8.678, 6.296, 7.784], [0.336, 6.296, 7.784], [-1.553, 10.703, 7.892], [1.511, 3.932, 7.892], [-5.612, 5.69, 7.456], [3.402, 5.69, 7.456], [-1.098, 1.095, 7.441], [-4.162, 7.866, 7.441], [0.352, 9.311, 6.953], [-8.661, 9.311, 6.953], [-5.584, 12.683, 6.923], [-2.52, 5.912, 6.923], [1.961, 7.46, 6.247], [-7.053, 7.46, 6.247], [-2.552, 2.793, 6.05], [-5.615, 9.564, 6.05], [-2.42, 9.091, 6.084], [0.644, 2.32, 6.084], [-3.617, 11.328, 5.814], [-0.553, 4.557, 5.814], [-7.057, 4.899, 5.5], [1.957, 4.899, 5.5], [-4.392, 4.437, 5.65], [-7.456, 11.208, 5.65], [1.786, 11.726, 18.365], [0.082, 9.881, 18.913], [-1.15, 7.958, 17.728], [4.226, 12.454, 18.757], [-0.787, 12.518, 18.598], [-2.434, 10.127, 18.304], [2.333, 14.474, 18.587], [-2.279, 14.766, 18.665], [-3.146, 12.569, 17.359], [-4.898, 10.1, 18.894], [0.11, 15.105, 17.27], [-4.841, 14.814, 17.827], [-5.858, 12.5, 18.443], [-1.435, 17.195, 17.786], [-6.342, 17.033, 18.555], [-7.698, 15.078, 17.438], [-8.578, 12.683, 18.59], [-3.791, 16.953, 18.866], [1.939, 9.293, 17.25], [-10.794, 14.149, 18.824], [-5.899, 19.237, 17.065], [3.238, 13.424, 20.945], [2.134, 11.117, 20.902], [1.113, 8.842, 21.008], [5.805, 13.372, 20.852], [0.718, 13.406, 20.532], [-0.471, 11.211, 20.998], [-1.546, 8.905, 20.687], [-0.717, 15.722, 20.607], [-1.865, 13.423, 20.931], [-3.052, 11.182, 20.745], [1.838, 15.629, 21.002], [-3.317, 15.606, 21.004], [-4.387, 13.447, 20.322], [-5.622, 11.287, 20.974], [-4.821, 17.993, 20.904], [-5.945, 15.676, 20.823], [-7.01, 13.448, 20.849], [-2.228, 17.919, 20.779], [-7.408, 17.819, 20.916], [-8.521, 15.696, 19.878], [-9.546, 13.484, 20.944], [4.538, 14.179, 23.102], [3.414, 11.922, 23.102], [2.289, 9.665, 23.102], [1.164, 7.408, 23.102], [1.963, 14.179, 23.102], [0.838, 11.922, 23.102], [-0.287, 9.665, 23.102], [0.512, 16.436, 23.102], [-0.612, 14.179, 23.102], [-1.737, 11.922, 23.102], [-2.862, 9.665, 23.102], [-2.063, 16.436, 23.102], [-3.188, 14.179, 23.102], [-4.312, 11.922, 23.102], [-3.513, 18.693, 23.102], [-4.638, 16.436, 23.102], [-5.763, 14.179, 23.102], [-6.888, 11.922, 23.102], [-6.089, 18.693, 23.102], [-7.213, 16.436, 23.102], [-8.338, 14.179, 23.102], [2.072, 12.674, 25.29], [0.947, 10.417, 25.29], [-0.178, 8.16, 25.29], [4.647, 12.674, 25.29], [-0.504, 12.674, 25.29], [-1.629, 10.417, 25.29], [3.196, 14.931, 25.29], [-1.954, 14.931, 25.29], [-3.079, 12.674, 25.29], [-4.204, 10.417, 25.29], [0.621, 14.931, 25.29], [-4.53, 14.931, 25.29], [-5.654, 12.674, 25.29], [-0.83, 17.188, 25.29], [-5.98, 17.188, 25.29], [-7.105, 14.931, 25.29], [-8.23, 12.674, 25.29], [-3.405, 17.188, 25.29], [3.522, 10.417, 25.29], [-9.68, 14.931, 25.29], [-4.855, 19.445, 25.29]]}, "structure_relaxed_by_DFT": {"cell_angstrom": [[5.95, 6.771, 0.0], [-12.077, 6.771, 0.0], [0.0, 0.0, 30.789]], "elements": ["Ti", "Ti", "Ti", "Ti", "Si", "Si", "Ti", "Ti", "Ti", "Ti", "Si", "Si", "Ti", "Ti", "Si", "Si", "Ti", "Ti", "Ti", "Ti", "Si", "Si", "Ti", "Ti", "Ti", "Ti", "Si", "Si", "Ti", "Ti", "Si", "Si", "Ti", "Ti", "Ti", "Ti", "Si", "Si", "Ti", "Ti", "Ti", "Ti", "Si", "Si", "Ti", "Ti", "Si", "Si", "Ti", "Ti", "Ti", "Ti", "Si", "Si", "Ti", "Ti", "Ti", "Ti", "Si", "Si", "Ti", "Ti", "Si", "Si", "Ti", "Ti", "Ti", "Ti", "Si", "Si", "Ti", "Ti", "Ti", "Ti", "Si", "Si", "Ti", "Ti", "Si", "Si", "Ti", "Ti", "Ti", "Ti", "Si", "Si", "Ti", "Ti", "Ti", "Ti", "Si", "Si", "Ti", "Ti", "Si", "Si", "Rh", "Rh", "Rh", "Rh", "Rh", "Rh", "Rh", "Rh", "Rh", "Rh", "Rh", "Rh", "Rh", "Rh", "Rh", "Rh", "Rh", "Rh", "Rh", "Rh", "Rh", "Rh", "Rh", "Rh", "Rh", "Rh", "Rh", "Rh", "Rh", "Rh", "Rh", "Rh", "Rh", "Rh", "Rh", "Rh", "Rh", "Rh", "Rh", "Rh", "Rh", "Rh", "Rh", "Rh", "Rh", "Rh", "Rh", "Rh", "Rh", "Rh", "Rh", "Rh", "Rh", "Rh", "Rh", "Rh", "Rh", "Rh", "Rh", "Rh", "Rh", "Rh", "Rh", "Rh", "Rh", "Rh", "Rh", "Rh", "Rh", "Rh", "Rh", "Rh", "Rh", "Rh", "Rh", "Rh", "Rh", "Rh", "Rh", "Rh", "Rh", "Rh", "Rh", "Rh"], "positions_angstrom": [[-6.564, 4.053, 16.69], [2.336, 4.292, 16.593], [-2.062, 4.06, 16.786], [-4.968, 10.858, 16.532], [-7.013, 6.528, 16.235], [2.397, 6.868, 16.57], [-4.35, 6.306, 16.416], [4.865, 6.148, 16.348], [-2.829, 8.831, 15.924], [0.215, 2.209, 15.803], [-10.708, 6.57, 15.838], [-1.75, 6.469, 15.822], [0.274, 8.2, 15.596], [-8.797, 8.363, 15.933], [-4.339, 3.779, 15.292], [-7.405, 10.52, 15.369], [-8.777, 5.186, 14.767], [0.189, 5.18, 14.642], [-2.702, 1.844, 14.773], [-5.787, 8.549, 14.782], [-1.22, 10.03, 14.225], [1.899, 3.31, 14.211], [-5.766, 5.548, 14.175], [3.245, 5.638, 14.212], [-2.692, 4.877, 13.798], [-5.761, 11.671, 13.845], [-0.73, 0.527, 13.852], [-3.806, 7.275, 13.884], [-1.222, 7.558, 13.488], [-10.209, 7.599, 13.542], [1.353, 7.202, 13.395], [-7.68, 7.176, 13.488], [-3.557, 9.62, 12.841], [-0.457, 2.85, 12.807], [-4.946, 2.868, 12.821], [-7.992, 9.631, 12.854], [-3.853, 12.1, 12.248], [-0.804, 5.318, 12.19], [-7.218, 4.91, 12.166], [1.819, 4.929, 12.15], [3.298, 7.613, 11.821], [-5.742, 7.607, 11.844], [-4.631, 5.19, 11.835], [4.412, 5.197, 11.871], [-2.729, 6.944, 11.504], [-11.715, 6.955, 11.504], [-1.32, 9.165, 11.43], [1.772, 2.4, 11.438], [-2.664, 3.892, 10.842], [-5.728, 10.663, 10.842], [0.312, 7.279, 10.842], [-8.702, 7.279, 10.842], [-1.046, 1.991, 10.234], [-4.109, 8.762, 10.234], [-2.729, 11.002, 10.189], [0.335, 4.232, 10.189], [-5.611, 3.558, 9.853], [-8.675, 10.329, 9.853], [-6.757, 5.976, 9.799], [2.257, 5.976, 9.799], [-4.151, 6.239, 9.484], [4.862, 6.239, 9.484], [-4.619, 12.629, 9.426], [-1.555, 5.858, 9.426], [2.596, 8.317, 8.8], [-6.418, 8.317, 8.8], [-1.872, 8.34, 8.846], [1.192, 1.57, 8.846], [-3.726, 3.977, 8.15], [-6.789, 10.748, 8.15], [-4.187, 10.36, 8.166], [-1.124, 3.589, 8.166], [-8.678, 6.296, 7.784], [0.336, 6.296, 7.784], [-1.553, 10.703, 7.892], [1.511, 3.932, 7.892], [-5.612, 5.69, 7.456], [3.402, 5.69, 7.456], [-1.098, 1.095, 7.441], [-4.162, 7.866, 7.441], [0.352, 9.311, 6.953], [-8.661, 9.311, 6.953], [-5.584, 12.683, 6.923], [-2.52, 5.912, 6.923], [1.961, 7.46, 6.247], [-7.053, 7.46, 6.247], [-2.552, 2.793, 6.05], [-5.615, 9.564, 6.05], [-2.42, 9.091, 6.084], [0.644, 2.32, 6.084], [-3.617, 11.328, 5.814], [-0.553, 4.557, 5.814], [-7.057, 4.899, 5.5], [1.957, 4.899, 5.5], [-4.392, 4.437, 5.65], [-7.456, 11.208, 5.65], [1.846, 11.591, 18.221], [0.036, 9.903, 18.841], [-1.176, 7.949, 17.717], [4.222, 12.46, 18.645], [-0.648, 12.622, 18.525], [-2.484, 10.104, 18.228], [2.254, 14.419, 18.511], [-2.237, 14.822, 18.553], [-3.112, 12.563, 17.386], [-4.938, 10.066, 18.825], [0.094, 15.129, 17.171], [-4.879, 14.808, 17.84], [-5.773, 12.491, 18.463], [-1.392, 17.225, 17.756], [-6.372, 16.997, 18.506], [-7.696, 15.062, 17.385], [-8.584, 12.666, 18.549], [-3.785, 17.011, 18.73], [1.955, 9.233, 17.206], [-10.805, 14.115, 18.728], [-5.831, 19.173, 17.021], [3.171, 13.391, 20.826], [2.015, 11.104, 20.8], [1.037, 8.816, 20.907], [5.732, 13.343, 20.742], [0.641, 13.399, 20.638], [-0.582, 11.201, 20.89], [-1.62, 8.87, 20.563], [-0.81, 15.672, 20.566], [-1.98, 13.396, 20.784], [-3.152, 11.162, 20.642], [1.775, 15.609, 20.901], [-3.41, 15.599, 20.854], [-4.553, 13.412, 20.624], [-5.744, 11.214, 20.888], [-4.902, 17.934, 20.809], [-6.058, 15.645, 20.743], [-7.141, 13.42, 20.748], [-2.322, 17.895, 20.724], [-7.514, 17.814, 20.806], [-8.623, 15.706, 19.732], [-9.653, 13.454, 20.861], [4.444, 14.146, 22.999], [3.319, 11.889, 22.999], [2.194, 9.632, 22.999], [1.069, 7.375, 22.999], [1.868, 14.146, 22.999], [0.744, 11.889, 22.999], [-0.381, 9.632, 22.999], [0.418, 16.403, 22.999], [-0.707, 14.146, 22.999], [-1.832, 11.889, 22.999], [-2.957, 9.632, 22.999], [-2.157, 16.403, 22.999], [-3.282, 14.146, 22.999], [-4.407, 11.889, 22.999], [-3.608, 18.66, 22.999], [-4.733, 16.403, 22.999], [-5.858, 14.146, 22.999], [-6.982, 11.889, 22.999], [-6.183, 18.66, 22.999], [-7.308, 16.403, 22.999], [-8.433, 14.146, 22.999], [1.977, 12.641, 25.186], [0.852, 10.384, 25.186], [-0.273, 8.127, 25.186], [4.552, 12.641, 25.186], [-0.598, 12.641, 25.186], [-1.723, 10.384, 25.186], [3.102, 14.898, 25.186], [-2.049, 14.898, 25.186], [-3.174, 12.641, 25.186], [-4.298, 10.384, 25.186], [0.526, 14.898, 25.186], [-4.624, 14.898, 25.186], [-5.749, 12.641, 25.186], [-0.924, 17.155, 25.186], [-6.075, 17.155, 25.186], [-7.2, 14.898, 25.186], [-8.324, 12.641, 25.186], [-3.499, 17.155, 25.186], [3.427, 10.384, 25.186], [-9.775, 14.898, 25.186], [-4.95, 19.412, 25.186]]}, "work_of_adhesion_is_capped": "The calculated work to part is larger than the metal's own work of cohesion, so the work of adhesion is the latter. The work to part is the interface's, and a margin of under about 0.1 J/m² doesn't settle which would break first.", "notes_on_the_results": {"known_limit": "The work to part is the strained film's, while the metal's surface energy is the unstrained one. The contact angle, the cap on the work of adhesion and any interface energy therefore mix the two, and may be biased where the strain changes the film's area by over 5%, as it does in this cell. The size of that bias wasn't calculated. ", "warnings": ["The first layer's atoms have moved sideways against one another by 0.5 Å in rms, so that layer has turned or rearranged under the rest of the film, and the results are for that structure. In PET-MAD this placing takes 4.94 J/m² to part, against a median of 4.85 for all 16.", "The first layer has been pulled out of shape. For 3 of its 21 Rh, the nearest atom of the film's other layers is 3.55 to 3.87 Å away, against 2.62 Å as it was laid. Parting the film just behind that layer wasn't calculated.", "The ceramic's top, from which the height is taken, is at its highest Ti, and 0.22 Å above the bare face's. Of the atoms in its outer 1 Å, 8 of 10 Ti have risen by 0.12 to 0.39 Å and 1 of 4 Si has risen by 0.35 Å. The rest have kept their heights within 0.1 Å.", "The ceramic itself would cleave for less than the work of adhesion, at 5.19 J/m².", "In every placing that PET-MAD tried, some atom left its layer, so this interface is not abrupt.", "By PET-MAD's energies of known phases, these two would react, by 0.52 eV an atom. This is their contact before any new phase has grown."]}, "run_times": ["search of a film's placings with PET-MAD (180 atoms): 286 s on 16 vCPUs (AMD EPYC).", "r²SCAN+rVV10 relaxation of a slab, 6 runs (84 to 180 atoms): 40 to 1,878 s each on 16 vCPUs (Intel Xeon)."]}